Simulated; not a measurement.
{"formula": "Ta4Rh5Sb5", "space_group": "I-4", "property": "surface energy and band edges", "of": {"face": "(1 1 0)", "terminations": ["Sb, with Rh at 0.73 Å beneath it as cut", "Rh, with TaSb at 0.63 Å beneath it as cut"]}, "method": {"name": "r²SCAN on a slab, with HSE06 for the band edges that are marked so", "program": "dft", "known_error": "In our tests on ten faces, ionisation energies were on average 0.4 eV off in HSE06 and 0.8 in r²SCAN, and up to 1.1 and 1.7 too low (MgO), and seven faces' affinities 0.3 and 0.4 eV off on average, and up to 0.9 and 1.2; the surface energy is untested."}, "notes": ["The band edges given are the crystal's own.", "The surface stress is rough: in our test on one face of a metal, it went from 0.8 to 1.9 N/m with the mesh and the thickness.", "The cut breaks 9.5 Rh–Sb (2.65 to 2.71 Å), 9.5 Ta–Sb (3.06 to 3.13 Å) and 4.7 Ta–Rh (2.60 Å) bonds per nm², for the two new faces together.", "The slab's two sides differ, so its energy and stress are their means, and any pair of numbers is in the order of the terminations.", "The slab is bare and stoichiometric. A learned potential (PET-OMat) chose its cut and starting positions, from which r²SCAN relaxed it, with its middle held. A reconstruction may have been missed.", "The values leave out spin–orbit coupling."], "caution": "Some of these results are doubtful; see the notes after them.", "values": {"mean_surface_energy_J_per_m2": 1.62, "ionisation_energy_eV": [4.96, 4.74], "electron_affinity_eV": [3.78, 3.57], "ionisation_energy_hse06_eV": [5.05, 4.93], "electron_affinity_hse06_eV": [3.47, 3.35], "work_function_eV": [4.48, 4.26], "mean_tensile_surface_stress_averaged_over_directions_N_per_m": 1.5, "outer_atoms_move_out_from_slab_middle_A": [{"Sb": -0.13}, {"Rh": -0.15}]}, "structure": {"cell": {"a": 9.673, "c": 6.176}, "sites": [["Ta", "8g", 0.0981, 0.1995, 0.2538], ["Rh", "2a", 0, 0, 0], ["Rh", "8g", 0.1082, 0.7142, 0.4778], ["Sb", "2c", 0, 0.5, 0.25], ["Sb", "8g", 0.0898, 0.2154, 0.7573]], "relaxed_in": "r²SCAN", "starting_structure": "a calculated one from the Open Quantum Materials Database", "slab": {"atoms": 42, "thickness_A": 20.5, "surface_cell": {"a": 6.18, "b": 7.5, "gamma": 65.7}}}, "ground_state": {"method": "r²SCAN", "program": "dft", "energy_above_hull_meV_per_atom": 0, "magnetic_order": "none"}, "notes_on_the_results": {"notes": ["The slab has no gap, because its faces have states of their own or charge passes between them. Moments or a larger reconstruction could open a gap and lower the energy.", "The band edges in HSE06 rest on its gap for the crystal, of 1.58 eV. In our tests on eight semiconductors of Ru or Ir, HSE06's gaps were 0.3 eV wider than measured on average, and r²SCAN's were the nearer in six.", "HSE06 was run on a mesh that is coarse for a slab with no gap, so its band edges are less sure.", "Another cut of this face gives 1.6 J/m², as the mean of its two sides.", "Another cut of this face gives 1.62 J/m².", "The remaining notes are on the crystal's structure and ground state.", "Without spin–orbit coupling, a narrow gap in r²SCAN of a compound of Sb, Te, Hg or Tl can be too wide as well as too narrow."]}, "run_times": {"this_property": ["The learned potential PET-OMat, first guess at the structure, which DFT may not use (14 atoms): 8 s on 4 vCPUs (AMD EPYC).", "The learned potential PET-OMat, screening and relaxations of candidate slabs, 3 runs (at most 128 atoms): from 43 s (1 face) to 5.6 min (15 faces) on 16 vCPUs, summing to 7.2 min.", "r²SCAN single point, 31 runs: from 19 s (28 atoms, 24 k-points) to 18 min (112 atoms, 32 k-points, cell with vacuum) on 16 vCPUs, summing to 1.8 h.", "r²SCAN single point, 2 runs (14 atoms): 27 s (48 k-points) and 38 s (72 k-points) on 4 vCPUs (Intel Xeon).", "r²SCAN relaxation in a fixed cell, 16 runs (cell with vacuum): from 38 s (70 atoms, 3 k-points, 6 steps) to 21 min (112 atoms, 15 k-points, 5 steps) on 16 vCPUs, summing to 75 min.", "HSE06 single point with band energies (14 atoms, 81 k-points, bands at 5 k-points): 2.7 min on 16 vCPUs (Intel Xeon).", "r²SCAN single point with band energies, 2 runs (14 atoms, bands at 1 k-point): 13 s (45 k-points) and 18 s (81 k-points) on 4 vCPUs (Intel Xeon).", "r²SCAN single point with band energies, 2 runs (84 atoms, cell with vacuum): 8.5 min (15 k-points, bands at 14 k-points) and 9.4 min (12 k-points, bands at 17 k-points) on 16 vCPUs (Intel Xeon).", "HSE06 single point, 6 runs (cell with vacuum): from 4.2 min (56 atoms, 6 k-points) to 31 min (70 atoms, 6 k-points) on 16 vCPUs, summing to 81 min.", "Together these used 78 vCPU-hours.", "These runs were for 6 cuts of its faces together."]}}